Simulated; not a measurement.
{"formula": "MgPdPt2O6", "space_group": "Cmmm", "property": "point defect", "of": {"defect": "Li on Mg's site"}, "method": {"name": "r²SCAN supercell at one k-point, searched from several starting structures in PBEsol, relaxed in VASP, given its energies by single points in our DFT code, corrected for its size, and set against HSE06's band edges", "program": "VASP 6.6.1 for the supercells' structures, with our DFT code for their energies, our DFT code for the band edges and the permittivity, and pydefect 0.10.1 for the correction", "known_error": "Twenty-four acceptors' levels were 0.26 eV from measured ones on average, and mostly too deep; formation energies were 0.5 eV off for Schottky and Frenkel pairs, nearly all in halides, and a like calculation of neutral oxygen vacancies was 0.8 eV off. All those tests but the oxygen vacancies' had VASP's energies for the supercells, and not our DFT code's. The cells weren't relaxed again in our DFT code, which would usually change the energies only slightly."}, "notes": ["Charges from +1 to −1 were calculated, in a supercell of 80 atoms whose images lie 9.5 Å apart. There, at one mean-value k-point, away from Γ, VASP relaxed eight defect structures with PBEsol, and then, with r²SCAN, the best at each charge that the defect held. A relaxation stops, often at its first step in the second functional, once it is predicted to gain under 4 meV more in the first or 8 meV in the second, and that gain is counted. One that runs out of steps may have up to 50 meV left. The size correction (after Kumagai and Oba) uses a static permittivity of 11.5 to 13.6 by axis.", "This method can miss carriers that trap themselves on low-spin Co in its oxides, so it may miss one on Pd and Pt here, and a shallow level may in truth be deep.", "Only the nearest neighbours are listed, so longer bonds may be left out."], "caution": "Some of these results are doubtful; see the notes after them.", "structure": {"cell": {"a": 7.079, "b": 9.92, "c": 3.17}, "sites": [["Mg", "2a", 0, 0, 0], ["Pd", "2b", 0.5, 0, 0], ["Pt", "4f", 0.25, 0.25, 0.5], ["O", "4j", 0, 0.1482, 0.5], ["O", "8p", 0.2125, 0.3723, 0]], "relaxed_in": "r²SCAN", "starting_structure": "a calculated one from the Open Quantum Materials Database"}, "values": {"host_band_gap_eV": 2.17, "stable_charges": [0, -1], "transition_levels": [{"charges": "0/-1", "above_valence_band_eV": 0.12, "below_conduction_band_eV": 2.05, "kind": "shallow acceptor"}], "formation_energy_with_fermi_level_at_valence_band_top_eV": {"0": 1.61, "-1": 1.73}, "formation_energy_with_fermi_level_in_mid_gap_eV": 0.64, "growth_for_these_energies": {"chemical_potentials_from_elements_at_0_K_eV": {"Li": -3.12, "Mg": -4.88}, "in_equilibrium_with": ["solid PdO from the Materials Project", "solid PdPt₃ from Alexandria", "solid LiPt₃O₄ (structure by analogy)", "solid Mg₆PtO₈ from our own calculations"]}}, "ground_state": {"method": "r²SCAN", "program": "our DFT code", "energy_above_hull_meV_per_atom": 0, "magnetic_order": "none"}, "notes_on_the_results": {"notes": ["Aligned by the mean electrostatic potential, HSE06's valence-band top lies 0.78 eV below r²SCAN's, and its conduction-band bottom 0.45 eV above r²SCAN's, whose gap is 0.94 eV with the supercell's settings. These values leave out spin–orbit coupling, which hardly changes the ground state's gap. Unless it is said below, a deep level stays put while those edges move, so its depth changes by that edge's shift.", "The formation energies and levels are from single points in our DFT code with r²SCAN, at the same k-point, on the structures that VASP relaxed: the perfect cell's and the defect's at a charge of −1. The elements' energies are our DFT code's too, as the chemical potentials are. The structures, the spins, the orbitals that decide which states count and the band masses are VASP's. So are r²SCAN's own gap and band edges above.", "The level (0/−1) is shallow: no deeper state of its hole was found by a search that began in PBEsol, and a hydrogen-like model with a calculated band mass of 1.3 free-electron masses binds it by roughly 0.12 eV.", "At a charge of −1, it has 8 O at 2.17 to 2.43 Å, where Mg had 8 O at 2.16 to 2.40 Å.", "By these energies the crystal can't form from O₂ at 1000 K and 1 bar (−1.10 eV for O), so the growth that needs the least of that gas is taken, whether or not it is the best.", "With the Fermi level less than 0.44 eV below the conduction-band bottom its energy is below zero, so it would form until it had pushed the Fermi level back.", "The remaining notes are on the crystal's structure and ground state.", "In our tests on compounds of Rh, Ir, Pd, Pt or Au with oxygen or a halogen, so narrow a gap in r²SCAN was typically 45 to 65% narrower than HSE06's, which may itself be too wide."]}, "run_times": {"this_property": ["Our DFT code, r²SCAN single point (10 atoms, 105 k-points): 7 s on 4 vCPUs (AMD EPYC).", "Our DFT code, HSE06 single point with band energies (10 atoms, 150 k-points, bands at 5 k-points): 94 s on 16 vCPUs (AMD EPYC).", "Our DFT code, r²SCAN single point with band energies (10 atoms, 150 k-points, bands at 4 k-points): 8 s on 4 vCPUs (AMD EPYC).", "Our DFT code, r²SCAN DFPT Γ-point phonons, permittivity and Born charges with their ground state (10 atoms, 240 k-points, further k-points of its own for the field's response): 43 s on 16 vCPUs (AMD EPYC).", "pydefect, finite-size charge corrections, 10 runs: 2 to 4 s each on 4 vCPUs (Intel Xeon), summing to 25 s.", "Our DFT code, r²SCAN single point, 2 runs (80 atoms, 1 k-point): 33 s (charged cell) and 39 s on 4 vCPUs (Intel Xeon).", "Its runs, timed or not, include those on the perfect crystal, and any on an element, but not those behind its hull of competing phases."]}}